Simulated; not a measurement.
{"formula": "CrTiVS4", "space_group": "Cm", "property": "refractive index and optical absorption", "method": {"name": "r²SCAN by independent particles, moved to HSE06's gap, without excitons, local fields, phonons or spin–orbit coupling", "program": "dft", "known_error": "We have no test on magnets, and in our tests on 54 other crystals with direct gaps over 1.2 eV, it missed the refractive index measured below the gap by 3% on average."}, "notes": ["HSE06 can open a false gap in a magnetic chalcogenide, pnictide or intermetallic compound of V, Cr, Fe, Co or Ni that is really a metal, or make a real gap far too wide: in one of our tests three times the measured one.", "The onsets share the error of HSE06's gap. In our tests on 44 magnetic insulators of 3d metals, HSE06 missed the measured gap, mostly an edge of absorption, by 0.7 eV on average, and was usually too wide.", "The remaining notes are on the crystal's structure and ground state.", "r²SCAN can choose the wrong magnetic order, or give one to a crystal that really has none."], "caution": "Some of these results are doubtful; see the notes after them.", "values": {"refractive_index_at_long_wavelengths": 3.65, "electronic_permittivity": 13.4, "refractive_index_at_589_nm": 3.44, "refractive_index_at_589_nm_by_polarisation": {"along b": 2.09, "at 20° from c": 3.53, "at 47° from a": 4.7}, "birefringence_at_long_wavelengths": 0.648, "birefringence_at_589_nm": 2.615, "abbe_number": null, "onset_of_direct_absorption_at_1_per_μm_eV": 1.55, "onset_above_band_gap_eV": 0.24, "onset_of_direct_absorption_at_10_per_μm_eV": 1.57, "direct_absorption_at_589_nm_per_μm": 38, "efficiency_of_an_ideal_solar_cell_0.5_μm_thick_by_direct_absorption_percent": 25.4}, "structure": {"cell": {"a": 12.808, "b": 3.474, "c": 6.031, "beta": 117.1}, "sites": [["Cr", "2a", 0, 0, 0], ["Ti", "2a", 0.4828, 0, 0.4402], ["V", "2a", 0.7367, 0, 0.7228], ["S", "2a", 0.1089, 0, 0.7526], ["S", "2a", 0.3775, 0, 0.7042], ["S", "2a", 0.6203, 0, 0.2635], ["S", "2a", 0.8637, 0, 0.1682]], "relaxed_in": "r²SCAN", "starting_structure": "a calculated one from the Open Quantum Materials Database"}, "ground_state": {"method": "r²SCAN", "program": "dft", "energy_above_hull_meV_per_atom": null, "magnetic_order": "antiferromagnetic"}, "notes_on_the_results": {"notes": ["Every transition is moved up by 1.27 eV, which makes the least direct gap 1.55 eV, as in HSE06. The band gap in HSE06 is 1.31 eV, and without phonons nothing is absorbed between the two.", "The transition across r²SCAN's least direct gap is weak: its Kane energy 2|p|²/m is 0.14 eV, as a mean over polarisations. No transition at that point up to 3.0 eV higher has a mean Kane energy of 1 eV. But absorption is strong just above that gap, so the transition across the least direct gap doesn't describe the edge.", "The polarisations' onsets lie close together: their spread, from where one reaches 1 per μm to where all do, is 0.05 eV.", "Up to 9 eV, the mean ε₂, smoothed, has peaks of 21 at 1.7 eV, 12 at 2.5 eV and 9.0 at 5.4 eV.", "Light of 589 nm lies above the direct gap, so the index there is the real part of a complex one, which we haven't tested and which can change fast with the wavelength. The mean index rises by 0.1893 from 656 to 486 nm, for an Abbe number of 12.8, which doesn't count, since the crystal absorbs at or near those wavelengths.", "The mean indices, the absorption, its onsets and the efficiency are from n and k averaged over the three principal polarisations, whose permittivities are the eigenvalues of the complex tensor. The electronic permittivity is the mean of those eigenvalues in the static limit, and so needn't be the mean index squared. At 589 nm the three polarisations have indices of 2.09, 3.53 and 4.70, and coefficients 4πk/λ of 66, 22 and 26 per μm. Where the polarisations differ much, a real film or powder can be far from their mean, depending on its grains' size and orientation. Strong transitions at lower photon energies push at least one polarisation's ε₁ near or below zero there. Local fields and those transitions' lifetimes would move and weaken that resonance, so the values at this wavelength are only rough.", "Sunlight (AM1.5G) offers 35.6 mA/cm² above the band gap of 1.31 eV, of which a film 500 nm thick on a mirror, with no reflection at its front, absorbs 27.4 by direct transitions. With only the radiative loss of a perfect absorber with that gap, a film's efficiency would be 25.4%. That is as uncertain as the absorption near the edge.", "The shift exceeds the gap that it corrects, so the strength of the absorption near the edge is uncertain. Where that absorption is strong, the index is uncertain too, even at long wavelengths. In a magnet one shift for all transitions is crude, and those within an ion's own shell, which colour many such crystals, are missing.", "The remaining notes are on the crystal's structure and ground state.", "Calculated moments can open a gap as narrow as this crystal's in one that is really a metal, as r²SCAN's do in TaSe₂, though a real gap may also be wider."]}, "run_times": {"this_property": ["HSE06 single point with band energies (14 atoms, 30 k-points, bands at 13 k-points, spin-polarised): 92 s on 16 vCPUs (AMD EPYC).", "r²SCAN single point with independent-particle optics, 2 runs (14 atoms, 162 k-points, spin-polarised): 45 s (1 k-point for the optics, 47 empty bands) and 12 min (79 empty bands) on 16 vCPUs (AMD EPYC).", "Together these used 3.7 vCPU-hours."]}}